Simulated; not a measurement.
{"formula": "V2WBr12", "space_group": "C2/m", "property": "band gap", "method": {"name": "HSE06, without phonons or spin–orbit coupling, but for the values that name the coupling", "program": "dft", "known_error": "In our tests on 44 magnetic insulators of 3d metals, HSE06 missed the measured gap, mostly an edge of absorption, by 0.7 eV on average, and was usually too wide."}, "notes": ["HSE06 can hold up moments and open a false gap in a compound that is really a metal, as many with one d electron or a mixed valence are.", "That is with the moments along c, and is only an estimate, since a magnet's band edges may be other states in the two methods.", "Coordinates of k are in the reciprocal axes of the conventional cell.", "The remaining notes are on the crystal's structure and ground state.", "r²SCAN+U+rVV10 can choose the wrong magnetic order, or give one to a crystal that really has none.", "With a U, an order of the d orbitals can distort a crystal far more than it really does."], "caution": "The crystal's structure or ground state is in some doubt; see the notes after the results.", "values": {"band_gap_eV": 1.62, "gap_type": "direct", "valence_top_at": "zone-boundary point k = (0, 1, 0)", "conduction_bottom_at": "zone-boundary point k = (0, 1, 0)", "least_direct_gap_eV": 1.62, "band_gap_with_spin_orbit_eV": 1.56, "sizes_of_the_largest_moments_within_atomic_spheres_μB": {"V": 1.83}}, "structure": {"cell": {"a": 6.467, "b": 11.039, "c": 11.973, "beta": 90.52}, "sites": [["V", "4g", 0, 0.3295, 0], ["W", "2c", 0, 0, 0.5], ["Br", "4i", 0.3099, 0, 0.3822], ["Br", "4i", 0.354, 0, 0.878], ["Br", "8j", 0.1567, 0.1575, 0.6188], ["Br", "8j", 0.1736, 0.1774, 0.1225]], "relaxed_in": "r²SCAN+U+rVV10 (U = 1 eV on V and 3 eV on W)", "starting_structure": "a calculated one, made by putting other elements into a structure from the Materials Project or the Crystallography Open Database and relaxing it with the learned potential PET-OMat"}, "ground_state": {"method": "r²SCAN+U+rVV10", "program": "dft", "energy_above_hull_meV_per_atom": 1, "band_gap_eV": 0.91, "band_gap_with_spin_orbit_eV": 0.84, "magnetic_order": "ferromagnetic", "kind_of_order_is_decided_in_this_method": false}, "notes_on_the_results": {"notes": ["Both edges belong to the majority spin.", "The conduction bands are as low at the zone-boundary point k = (0.5, 0.5, 0), to within 0.01 eV.", "The gap with spin–orbit coupling is HSE06's, less the 0.06 eV that the coupling takes from the gap in r²SCAN+U+rVV10 on this structure.", "The remaining notes are on the crystal's structure and ground state.", "The crystal's relaxation began in space group P-31m with 15 atoms in the primitive cell, and didn't keep that symmetry.", "The magnetic order is undecided, since the lowest states are too close to rank with confidence.", "The gap depends on the order: in r²SCAN+U+rVV10 and on the same k-points, another state, with opposed spins and no net moment, has a gap that is 0.23 eV wider."]}, "run_times": {"this_property": ["HSE06 single point with band energies (15 atoms, 24 k-points, bands at 2 k-points, spin-polarised): 2.7 min on 16 vCPUs (AMD EPYC)."]}}